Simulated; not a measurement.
{"formula": "In5Sn2Bi5", "space_group": "C2/m", "property": "optical response and colour of a metal", "method": {"name": "r²SCAN+rVV10", "program": "dft", "known_error": "In our tests on 21 metals, its reflectance near 633 nm missed the measured one by 4 percentage points in the median, but by 19 to 28 in copper, TiN and AuAl₂, and in an earlier test by 38 in VN."}, "notes": ["The spectrum is that of independent particles, without local fields or spin–orbit coupling. The free electrons' damping isn't calculated, but taken as 0.1 eV. The transitions between bands are smeared by 0.1 eV, and their lifetimes, which would smooth peaks and dips, are left out.", "A reflectance is a flat surface's at normal incidence, and the colour is that of its mirror reflection in daylight. They and ε are means over polarisations. The film is free-standing and has that mean ε, and the sunlight is AM1.5G. The sphere is far smaller than the wavelength, and a value for a range is a mean over photon energy.", "The lowest plasmon is taken as the first energy at which ε₁ rises through zero with an ε₂ under 2, or under 5 if that zero is sharp. The strongest peak of energy loss can lie far higher. Over 8 eV ε₁ often grazes zero, so the plasmon can be many eV wide, and another zero could have counted. Its energy hasn't been tested against measurement."], "caution": "The crystal's structure or ground state is in some doubt; see the notes after the results.", "structure": {"cell": {"a": 11.89, "b": 5.439, "c": 11.631, "beta": 113.09}, "sites": [["In", "2a", 0, 0, 0], ["In", "4i", 0.221, 0, 0.5503], ["In", "4i", 0.2405, 0, 0.2593], ["Sn", "4i", 0.464, 0, 0.7963], ["Bi", "2d", 0, 0.5, 0.5], ["Bi", "4i", 0.028, 0, 0.6965], ["Bi", "4i", 0.2972, 0, 0.9499]], "relaxed_in": "r²SCAN+rVV10", "starting_structure": "a calculated one from the Alexandria database"}, "values": {"unscreened_plasma_energy_of_free_electrons_eV": 5.92, "least_unscreened_plasma_energy_over_polarisations_eV": 5.46, "polarisation_of_plasmon_and_onset": "in the direction in which the crystal conducts best", "lowest_plasmon_eV": 12.52, "interband_onset_eV": null, "reflectance_percent": {"450 nm": 77, "550 nm": 78, "633 nm": 80, "650 nm": 80}, "permittivity_at_633_nm": {"ε1": -28, "ε2": 24}, "interband_ε2": {"0.5 eV": 215, "0.75 eV": 123, "1 eV": 75, "1.25 eV": 48, "1.5 eV": 35, "2 eV": 23, "3 eV": 11, "5 eV": 2.5}, "plasmonic_quality_−ε1/ε2_at_633_nm": 1.2, "colour_CIELAB": {"L*": 91, "a*": 1, "b*": 1, "C*": 1}, "sunlight_absorbed_by_an_opaque_piece_percent": 18, "daylight_through_a_10_nm_film_percent": 14, "width_of_hyperbolic_range_eV": 0.0, "absorption_of_a_small_sphere_in_water_um2_per_um3": {"400 to 700 nm": 7.5, "700 to 1350 nm": 1.6}, "mean_interband_ε2_from_800_to_2500_nm": 88}, "ground_state": {"method": "r²SCAN+rVV10", "program": "dft", "energy_above_hull_meV_per_atom": 120, "magnetic_order": "none"}, "notes_on_the_results": {"notes": ["The free electrons' plasma energy is 5.92 eV (6.3 along b, 6.0 at 56° from a and 5.5 at 33° from c). The plasmon is given for light polarised in the direction in which the crystal conducts best. With the transitions between bands, the lowest plasmon lies at 12.52 eV, where that polarisation's ε₁ rises through zero and ε₂, with the free electrons' part, is 0.40.", "For light polarised in the direction in which the crystal conducts best, the ε₂ of the transitions between bands is already over 1 at 0.3 eV, the lowest energy that is looked at, so no onset is given. A clear window, in which it stays under 1 just above the plasmon, is looked for only where the plasmon lies under 5 eV.", "At 633 nm, depending on the polarisation, the reflectance runs from 76 to 83%, a contrast of 7 points.", "The absorption of a small sphere of it in water has no strong, clear peak between 0.5 and 5 eV, but rises to 84 μm² per μm³ by 5 eV. The sphere's plasmon needs ε₁ near −3.5 and a small ε₂.", "The remaining notes are on the crystal's structure and ground state.", "Started from a learned potential's guess instead, DFT relaxes the crystal into another form, with space group C2/m and 29.80 Å³ per atom, which is 14 meV per atom lower, and which the energy above the hull doesn't count."]}, "run_times": {"this_property": ["r²SCAN+rVV10 single point with independent-particle optics (12 atoms, 192 k-points, 94 empty bands): 52 min on 16 vCPUs (AMD EPYC)."]}}